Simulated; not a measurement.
{"formula": "KPbTiCl6", "space_group": "Cc", "property": "orbital make-up of the electronic states", "method": {"name": "r²SCAN+U+rVV10 (U = 1.4 eV on Ti), with Löwdin's projections of the states", "program": "our DFT code", "known_error": "In our tests on eleven compounds of Cr to Ni, VASP's U, which acts on other orbitals than our DFT code's, gave the d states 1 to 9 points more of the valence edge, in one made the lowest empty state another band's, and moved the d states' centre up by up to 0.4 eV and the anion's p down by up to 0.6 in the five where those were compared, while another choice of orbitals often changes a share by 10 to 60% of itself."}, "notes": ["Our DFT code projects the states on free atoms' orbitals, made orthogonal by Löwdin's method, and our own script averages over energy, so counts and shares are approximate.", "A shell's centre is the mean energy of the middle 80% of its filled states, over all its element's atoms, and its marks are the means around their 10% and 90% points. Its count includes its share of the bonds, so a formally empty shell has one too.", "Energies are from the valence-band top, and states are counted down to −17 eV. A shell may have gaps between its marks, so its centre is a mean and needn't be a level. Weight in a distant band can pull a mark far out, and the centre too.", "The U lowers the filled states of the shell that it acts on and raises the empty ones, so these figures depend on its size.", "The shares of the highest filled and the lowest empty state are means over any states that are degenerate with them. Those within 0.3 eV can differ, since a flatter band nearby can outweigh that state.", "The rest of the states lies in shells that aren't named, such as most elements' outer s, or in no orbital, as between the atoms. Most metals' empty p shells aren't projected on, so their neighbours' counts and shares take in part of that weight.", "These states are calculated without spin–orbit coupling, which would split Pb 6p.", "The remaining notes are on the crystal's structure and ground state.", "In our tests on five chlorides and bromides, the gap in r²SCAN with a U was up to 1.5 eV too narrow.", "r²SCAN+U+rVV10 can choose the wrong magnetic order, or give one to a crystal that really has none.", "A U can give moments to a compound with one d electron that really has none, as it does the metal SrVO₃, and VO₂, whose ions really pair.", "With a U, an order of the d orbitals can distort a crystal far more than it really does."], "caution": "The crystal's structure or ground state is in some doubt; see the notes after the results.", "structure": {"cell": {"a": 6.97, "b": 11.838, "c": 11.243, "beta": 90.61}, "sites": [["K", "4a", 0, 0, 0], ["Pb", "4a", 0.0047, 0.3274, 0.2003], ["Ti", "4a", 0.4986, 0.1647, 0.1534], ["Cl", "4a", 0.0762, 0.1724, 0.767], ["Cl", "4a", 0.2099, 0.1179, 0.2644], ["Cl", "4a", 0.2129, 0.4624, 0.7638], ["Cl", "4a", 0.2696, 0.2808, 0.5253], ["Cl", "4a", 0.2795, 0.2779, 0.0274], ["Cl", "4a", 0.4401, 0.0041, 0.0246]], "relaxed_in": "r²SCAN+U+rVV10 (U = 1.4 eV on Ti)", "starting_structure": "a calculated one from the Alexandria database"}, "values": {"filled_shells": {"K 3p": {"electrons_per_atom": 6.0, "centre_eV": -12.87, "lower_mark_eV": -12.9, "upper_mark_eV": -12.8}, "Pb 6s": {"electrons_per_atom": 2.0, "centre_eV": -7.3, "lower_mark_eV": -8.4, "upper_mark_eV": -2.1}, "Pb 6p": {"electrons_per_atom": 1.2, "centre_eV": null, "lower_mark_eV": null, "upper_mark_eV": -2.5}, "Ti 3d": {"electrons_per_atom": 2.4, "centre_eV": -2.53, "lower_mark_eV": null, "upper_mark_eV": 0.0}, "Cl 3p": {"electrons_per_atom": 5.5, "centre_eV": -3.06, "lower_mark_eV": -4.4, "upper_mark_eV": -1.9}}, "shares_within_0.3_eV_of_the_valence_band_top_percent": {"Ti 3d": 76, "Cl 3p": 21, "Pb 6p": 2, "the rest": 1}, "shares_within_0.3_eV_of_the_conduction_band_bottom_percent": {"Ti 3d": 86, "Cl 3p": 9, "Pb 6p": 3, "the rest": 2}, "shares_of_the_highest_filled_state_percent": {"Ti 3d": 76, "Cl 3p": 22, "Pb 6p": 1, "the rest": 1}, "shares_of_the_lowest_empty_state_percent": {"Ti 3d": 86, "Cl 3p": 6, "Pb 6p": 5, "the rest": 3}, "other_spins_edge_below_the_valence_band_top_eV": 1.48, "other_spins_edge_above_the_conduction_band_bottom_eV": 0.53, "top_and_bottom_have_opposite_spins": false}, "ground_state": {"method": "r²SCAN+U+rVV10", "program": "our DFT code", "energy_above_hull_meV_per_atom": 14, "magnetic_order": "ferromagnetic", "kind_of_order_is_decided_in_this_method": false}, "notes_on_the_results": {"notes": ["Part of Pb 6p lies far down, among the s bands, which pull its lower mark down to −15.4 eV, and can pull its centre too, which comes out at −5.39 eV, so neither is given as a value.", "Part of Ti 3d lies far down, among the s bands, which pull its lower mark down to −7.4 eV, so that isn't given as a value.", "The highest energy at which K 3p holds most of the states is −12.83 eV, and the next band begins 4.70 eV above that.", "The remaining notes are on the crystal's structure and ground state.", "The crystal's relaxation moved far from the starting structure.", "The crystal's relaxation began in space group P-31c with 18 atoms in the primitive cell, and didn't keep that symmetry.", "The magnetic order is undecided, since the lowest states are too close to rank with confidence.", "The gap depends on the order: in r²SCAN+U+rVV10 and on the same k-points, another state, with opposed spins and no net moment, has a gap that is 0.07 eV wider.", "The electrons with a U may settle in several states, and this is the lowest that a search found in this cell."]}, "run_times": {"this_property": ["Our DFT code, r²SCAN+U+rVV10 single point with density of states (18 atoms, 48 k-points, 405-point k-mesh for the density of states, spin-polarised): 4.6 min on 16 vCPUs (Intel Xeon)."]}}